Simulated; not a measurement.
{"formula": "YRuO4", "space_group": "P2_1/c", "property": "refractive index and optical absorption", "method": {"name": "r²SCAN by independent particles, moved to HSE06's gap, without excitons, local fields, phonons or spin–orbit coupling", "program": "dft", "known_error": "We have no test on magnets, and in our tests on 54 other crystals with direct gaps over 1.2 eV, it missed the refractive index measured below the gap by 3% on average."}, "notes": ["The onsets share the error of HSE06's gap. In our one test on a magnet of a 4d or 5d metal HSE06's gap was about 2 eV wider than the measured one, and in 44 magnetic insulators of 3d metals it missed by 0.7 eV on average.", "The remaining notes are on the crystal's structure and ground state.", "r²SCAN can choose the wrong magnetic order, or give one to a crystal that really has none."], "caution": "Some of these results are doubtful; see the notes after them.", "structure": {"cell": {"a": 7.444, "b": 5.297, "c": 7.377, "beta": 99.27}, "sites": [["Y", "4e", 0.1546, 0.218, 0.3945], ["Ru", "4e", 0.3365, 0.7286, 0.1975], ["O", "4e", 0.1113, 0.5184, 0.1746], ["O", "4e", 0.1833, 0.0046, 0.1221], ["O", "4e", 0.3309, 0.6351, 0.9436], ["O", "4e", 0.4373, 0.0997, 0.8017]], "relaxed_in": "r²SCAN", "starting_structure": "a calculated one from the Alexandria database"}, "values": {"refractive_index_at_long_wavelengths": 2.74, "electronic_permittivity": 7.48, "refractive_index_at_589_nm": 3.39, "refractive_index_at_589_nm_by_polarisation": {"at 5° from a": 3.15, "along b": 3.42, "nearly perpendicular to the ab plane": 3.58}, "birefringence_at_long_wavelengths": 0.206, "birefringence_at_589_nm": 0.432, "abbe_number": null, "onset_of_direct_absorption_at_1_per_μm_eV": 1.97, "onset_above_band_gap_eV": 0.08, "onset_of_direct_absorption_at_10_per_μm_eV": 2.32, "direct_absorption_at_589_nm_per_μm": 2.4, "efficiency_of_an_ideal_solar_cell_0.5_μm_thick_by_direct_absorption_percent": 22.4}, "ground_state": {"method": "r²SCAN", "program": "dft", "energy_above_hull_meV_per_atom": 0, "magnetic_order": "antiferromagnetic"}, "notes_on_the_results": {"notes": ["Every transition is moved up by 1.09 eV, which makes the least direct gap 1.89 eV, as in HSE06. That is also its band gap.", "The transition across r²SCAN's least direct gap is weak: its Kane energy 2|p|²/m is 0.02 eV, as a mean over polarisations. The first transition at that point whose mean Kane energy is 1 eV or more lies 1.43 eV higher.", "Some polarisation reaches 1 per μm at 1.95 eV, and at 2.18 eV all of them do, a spread of 0.23 eV. The first polarisation lies along b and the last at 8° from a, 90° apart.", "Up to 9 eV, the mean ε₂, smoothed, has peaks of 8.5 at 2.8 eV, 7.6 at 4.1 eV and 5.1 at 6.5 eV.", "Light of 589 nm lies above the direct gap, so the index there is the real part of a complex one, which we haven't tested and which can change fast with the wavelength. The mean index rises by 0.0754 from 656 to 486 nm, for an Abbe number of 31.8, which doesn't count, since the crystal absorbs at or near those wavelengths.", "Sunlight (AM1.5G) offers 17.2 mA/cm² above the band gap of 1.89 eV, of which a film 500 nm thick on a mirror, with no reflection at its front, absorbs 15.3. With only the radiative loss of a perfect absorber with that gap, a film's efficiency would be 22.4%. That is as uncertain as the absorption near the edge.", "The shift exceeds the gap that it corrects, so the strength of the absorption near the edge is uncertain. Where that absorption is strong, the index is uncertain too, even at long wavelengths. In a magnet one shift for all transitions is crude, and those within an ion's own shell, which colour many such crystals, are missing.", "The remaining notes are on the crystal's structure and ground state.", "Without a U, the gap in r²SCAN of a compound with moments on an open d shell can be several times too narrow.", "The ground state leaves out spin–orbit coupling, which is strong on Ru, and can change or remove the moments, and with them the order and any gap."]}, "run_times": {"this_property": ["HSE06 single point with band energies (48 atoms, 12 k-points, bands at 1 k-point, spin-polarised): 53 s on 32 vCPUs (AMD EPYC).", "r²SCAN single point with independent-particle optics, 2 runs (48 atoms, 64 k-points, spin-polarised): 57 s (1 k-point for the optics, 140 empty bands) and 77 min (210 empty bands) on 16 vCPUs (AMD EPYC).", "Together these used 21 vCPU-hours."]}}